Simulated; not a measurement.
{"formula": "Ba3CeNp2O9", "space_group": "P-3m1", "property": "refractive index and optical absorption", "method": {"name": "r²SCAN by independent particles, moved to HSE06's gap, without excitons, local fields, phonons or spin–orbit coupling", "program": "dft", "known_error": "We have no test on magnets, and in our tests on 54 other crystals with direct gaps over 1.2 eV, it missed the refractive index measured below the gap by 3% on average."}, "notes": ["Spin–orbit coupling, which is left out, splits a partly filled f shell, and may change the gap and this spectrum markedly.", "The onsets share the error of HSE06's gap. We have no test on such magnets, and in our tests on four magnetic dioxides of actinides HSE06 missed the measured gap by 0.3 eV on average.", "The remaining notes are on the crystal's structure and ground state.", "A partly filled 5f shell has several states in r²SCAN, and a calculation can end in one that is up to 0.1 eV per atom above the lowest, with another gap and another ranking of the magnetic orders.", "The ground state's moments on neptunium are the spins alone, without the orbital moments that spin–orbit coupling brings. The real moments on neptunium, and their order, may be quite different, or they may vanish.", "r²SCAN puts the filled 5f levels of neptunium too high and the empty ones too low, so the real gap may be much wider than r²SCAN's, as it was by 1.5 to 2 eV in our tests of three dioxides.", "r²SCAN can choose the wrong magnetic order, or give one to a crystal that really has none."], "caution": "Some of these results are doubtful; see the notes after them.", "values": {"refractive_index_at_long_wavelengths": 2.1, "electronic_permittivity": 4.4, "refractive_index_at_589_nm": 2.25, "refractive_index_at_589_nm_by_polarisation": {"across c": 2.24, "along c": 2.27}, "birefringence_at_long_wavelengths": 0.02, "birefringence_at_589_nm": 0.051, "abbe_number": null, "onset_of_direct_absorption_at_1_per_μm_eV": 2.57, "onset_above_band_gap_eV": 0.26, "onset_of_direct_absorption_at_10_per_μm_eV": 2.64, "direct_absorption_at_589_nm_per_μm": 0, "efficiency_of_an_ideal_solar_cell_0.5_μm_thick_by_direct_absorption_percent": 9.7}, "structure": {"cell": {"a": 6.275, "c": 7.685}, "sites": [["Ba", "1a", 0, 0, 0], ["Ba", "2d", "1/3", "2/3", 0.3357], ["Ce", "1b", 0, 0, 0.5], ["Np", "2d", "1/3", "2/3", 0.8342], ["O", "3e", 0.5, 0, 0], ["O", "6i", 0.1678, 0.8322, 0.6676]], "relaxed_in": "r²SCAN", "starting_structure": "a calculated one from the Alexandria database"}, "ground_state": {"method": "r²SCAN", "program": "dft", "energy_above_hull_meV_per_atom": 40, "magnetic_order": "antiferromagnetic", "kind_of_order_is_decided_in_this_method": false}, "notes_on_the_results": {"notes": ["Every transition is moved up by 1.88 eV, which makes the least direct gap 2.33 eV, as in HSE06. That is also its band gap, to within 0.02 eV.", "The transition across r²SCAN's least direct gap is forbidden or nearly so: its Kane energy 2|p|²/m is under 0.01 eV. No transition at that point up to 3.0 eV higher has a mean Kane energy of 1 eV.", "The polarisations' onsets lie close together: their spread, from where one reaches 1 per μm to where all do, is 0.03 eV.", "Up to 9 eV, the mean ε₂, smoothed by 0.1 eV, has peaks of 3.4 at 2.7 eV and 2.2 at 5.8 eV.", "The mean index rises by 0.4338 from 656 to 486 nm, for an Abbe number of 2.9, which doesn't count, since the crystal absorbs at or near those wavelengths.", "The mean indices, the absorption, its onsets and the efficiency are from n and k averaged over the three principal polarisations, whose permittivities are the eigenvalues of the complex tensor. The electronic permittivity is the mean of those eigenvalues in the static limit, and so needn't be the mean index squared. At 589 nm the three polarisations have indices of 2.22, 2.25 and 2.28. The calculated state has less symmetry than the space group, so the principal polarisations aren't those that the space group singles out, and this spectrum is that of one domain. A figure across c is from ε averaged over that plane.", "Sunlight (AM1.5G) offers 8.8 mA/cm² above the band gap of 2.31 eV, of which a film 500 nm thick on a mirror, with no reflection at its front, absorbs 5.3. With only the radiative loss of a perfect absorber with that gap, a film's efficiency would be 9.7%. That is as uncertain as the absorption near the edge.", "The shift exceeds the gap that it corrects, so the strength of the absorption near the edge is uncertain. Where that absorption is strong, the index is uncertain too, even at long wavelengths. A first run for the spectrum, which isn't listed, settled in another electronic state. It was repeated from the ground state's saved density, and its time includes finding that density again. That density is from an SCF without the optical output, with a smearing of 0.05 eV, starting moments of up to 2.53 μB (the ground state's reach 2.53) and the setting mixing: {negative_modes: turned}. The listed iterations are the optical run's alone. The same happened to the run for the transitions at the least direct gap. In a magnet one shift for all transitions is crude, and those within an ion's own shell, which colour many such crystals, are missing. With Np, spin–orbit coupling could lower the edge by anything from almost nothing to about 1.2 eV, and no value from this spectrum is corrected for that. If p, d or f levels of Np form a band edge, spin–orbit coupling mixes them, which can brighten a weak or forbidden transition, though not one that parity forbids. r²SCAN misplaces the f levels of Ce and Np, so the transitions from or to them are unreliable.", "The order of its spins splits polarisations that the given structure makes alike, so the spread of the onsets is unsure, and the birefringence may owe something to that order."]}, "run_times": {"this_property": ["HSE06 single point with band energies (30 atoms, 18 k-points, bands at 6 k-points, spin-polarised): 50 min on 16 vCPUs (Intel Xeon).", "HSE06 single point with band energies (30 atoms, 18 k-points, bands at 6 k-points, spin-polarised): 11 min on 32 vCPUs (Intel Xeon).", "PBEsol+U single point, 2 runs (30 atoms, 8 k-points, spin-polarised): 75 s to 3.3 min each on 4 vCPUs (Intel Xeon).", "PBEsol+U search for the lowest filling of the orbitals (30 atoms, 8 k-points, spin-polarised, light settings): 6.8 min on 4 vCPUs (Intel Xeon).", "r²SCAN single point with independent-particle optics, 2 runs (30 atoms, 72 k-points, spin-polarised): 5.0 min (1 k-point for the optics, 138 empty bands) and 1.9 h (207 empty bands, k·p interpolation between the k-points) on 16 vCPUs (Intel Xeon).", "Together these used 51 vCPU-hours."]}}